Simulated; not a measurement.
{"material": "amorphous SiO₂/largely crystalline HfO₂ with an oxide layer of 50% Mg and 50% Ti", "family": "dipole layers between amorphous silica and largely crystalline hafnia", "design": {"dopant": "Mg", "codopant": "Ti", "share": 50}, "added_cations_1e14_per_cm2": {"Mg": 3.63, "Ti": 3.63}, "method": "Learned potentials made this structure. NEP89 quenched the two films, and PET-MAD relaxed them, and then, with every mass set to 25 u, melted the middle of the stack at 5000 K, held it at 3200 K for 4.5 ps, cooled it to 1400 K in 9 ps and then to 100 K, and relaxed it. r²SCAN at 500 eV (PAW, Γ point, dipole correction) then relaxed it for up to 12 steps, towards 0.12 eV/Å. Atoms tagged 0 stayed where the potentials put them, and those tagged 2 moved as one body. The undoped stacks' and crystalline oxides' values were calculated beforehand in the DFT code, with the same PAW files. A threshold shift is the vacuum step of a blank, which is the same stack with a layer of HfO₂, less this stack's.", "check_against_measurements": "This method missed its check: for six elements, differences between mean shifts were 0.32 V off, where 0.25 was allowed and predicting no change gives 0.44. That supports a large change's direction, and not its size. The other quantities are unchecked. Measured with Ti alone, in other stacks: about +0.25 V for 1 nm of its oxide (Maeng et al., Applied Physics Letters 96, 082905, 2010).", "limits": "There is no silicon channel, gate metal or fixed charge, and the layer was put at the interface by hand. The potentials have no explicit long-range electrostatics. PET-MAD's energies favour large dipoles more than r²SCAN's do, so it probably exaggerates differences between layers. The slab's free faces can set its gap. The melt's height is fixed by an assumed volume for each oxide, which the added thickness mostly repeats.", "note": "This is one small glass. Its step scatters from glass to glass by 0.6 to 1.2 V, depending on the layer, so only the mean of many is a prediction. A state's shares are as the DFT code divides it among the atoms, and another division would give other shares.", "zero_of_the_shifts": "The blank only adds HfO₂ to HfO₂, which should shift nothing, yet its vacuum step lies 0.26 ± 0.05 V from that of the stack with no layer, for an unknown cause. So the zero of these shifts is unsure by about that much, and those from the blank were mostly more negative than the measured ones. This layer's mean shift is negative from the blank and positive from the stack with no layer, so the calculation doesn't show which way it moves a threshold.", "threshold_shift_of_all_cells_V": {"mean": -0.203, "standard_error": 0.084, "cells": 128, "mean_from_the_stack_with_no_layer": 0.062}, "r2SCAN": {"vacuum_step_hafnia_less_silica_eV": -1.954, "slab_gap_eV": 2.88, "highest_filled_state_shares": {"O": 0.93, "Si": 0.04, "Hf": 0.0, "Ti": 0.01, "Mg": 0.01}, "lowest_empty_state_shares": {"O": 0.22, "Si": 0.0, "Hf": 0.05, "Ti": 0.73, "Mg": 0.0}, "threshold_shift_V": 0.664, "largest_force_left_eV_per_angstrom": 0.109, "dopants": {"Mg": {"effective_coordination_number": 4.24, "oxygen_bond_angstrom": 2.033, "share_of_its_oxygens_on_Si": 0.33, "share_of_its_oxygens_on_Hf": 0.61}, "Ti": {"effective_coordination_number": 4.46, "oxygen_bond_angstrom": 1.874, "share_of_its_oxygens_on_Si": 0.39, "share_of_its_oxygens_on_Hf": 0.56}}, "Si_O_Si_bridges": 41, "oxygens_on_one_Si": 14, "O_O_bonds": 0}, "structure_from_the_learned_potentials": {"cell_angstrom": [10.5, 10.5, 29.0], "elements": "O Si O Si O O O Si Si Si Si O O O O O O O Si O O O O O O O O Si Si O O O Si Si Si Si O O O O O Si O Si Si O O Si O O O Si Si Si O O Si O O O O O O O O O O Si Si O O Si O O O Hf Hf O O O O Hf Hf O O Hf O O O Hf Hf O Hf O O O O O O Hf Hf Hf O Hf Hf O O O O O O O O O Hf Hf Hf O O O O Hf Hf O O O Hf O O Hf O Hf Hf O Hf O O O O Hf O O O O O Ti O O O O Mg O O Ti O O Mg O Mg O Ti Mg O Ti", "tags": "00011100100010000111001100100010110000110000111000011111110011111011111012211122112222122111112111222211121111111112222122222211112121212212222211111111111111111111", "positions_angstrom": [[5.39, 8.342, 6.049], [2.246, 3.444, 6.133], [2.34, 6.485, 8.117], [3.62, 9.106, 10.958], [8.964, 5.562, 10.565], [5.785, 9.204, 14.216], [1.194, 2.421, 5.415], [0.856, 8.887, 6.631], [8.955, 4.158, 9.752], [4.861, 2.137, 6.747], [2.404, 6.354, 6.488], [0.125, 1.775, 7.74], [9.7, 7.92, 9.362], [1.341, 10.381, 6.194], [5.27, 7.155, 8.364], [6.27, 3.005, 6.759], [5.158, 4.375, 8.608], [3.594, 2.982, 10.534], [2.686, 1.684, 10.92], [6.154, 2.35, 17.778], [3.773, 2.955, 5.84], [7.704, 4.504, 8.643], [9.662, 7.655, 11.977], [3.454, 5.732, 17.816], [3.962, 6.274, 6.119], [1.108, 8.76, 8.229], [2.664, 8.291, 9.998], [6.443, 4.4, 7.612], [5.823, 9.786, 6.663], [7.312, 9.922, 6.074], [9.172, 10.009, 10.835], [1.628, 7.661, 5.893], [5.759, 7.914, 15.185], [7.118, 2.765, 11.7], [0.986, 2.712, 8.72], [5.941, 8.342, 9.22], [6.418, 5.698, 6.62], [5.719, 9.681, 8.291], [3.418, 0.228, 10.847], [0.879, 9.686, 12.223], [4.353, 1.982, 8.298], [0.433, 1.247, 6.237], [5.031, 0.62, 6.189], [8.786, 10.09, 6.626], [2.007, 9.269, 13.311], [3.254, 8.657, 12.494], [5.123, 8.634, 10.601], [1.553, 7.498, 9.13], [9.752, 8.802, 6.363], [9.444, 0.815, 5.775], [1.853, 4.984, 5.798], [2.988, 1.59, 13.698], [9.88, 6.848, 10.592], [0.64, 5.935, 16.26], [2.065, 1.952, 12.418], [4.486, 1.534, 13.144], [9.81, 9.264, 12.135], [6.087, 2.479, 10.415], [0.121, 3.906, 9.368], [8.699, 10.322, 8.242], [7.443, 8.346, 9.668], [6.662, 3.98, 12.604], [9.294, 2.734, 14.154], [0.913, 6.505, 10.251], [1.475, 1.703, 9.87], [2.088, 3.343, 7.732], [2.736, 2.428, 15.06], [8.766, 9.252, 9.465], [4.845, 2.993, 9.502], [8.506, 3.014, 10.805], [9.126, 9.73, 13.505], [5.295, 6.881, 6.763], [6.029, 2.573, 15.063], [7.802, 0.623, 23.581], [7.474, 9.373, 21.767], [10.005, 6.061, 19.425], [0.116, 9.192, 16.075], [1.741, 9.421, 17.236], [10.242, 0.628, 23.53], [4.945, 9.379, 21.571], [4.406, 8.029, 16.195], [5.968, 0.708, 14.148], [1.111, 4.123, 22.056], [2.551, 4.122, 23.582], [4.992, 7.627, 23.529], [8.947, 5.873, 23.156], [6.057, 0.757, 19.988], [7.802, 4.123, 23.585], [2.224, 2.373, 21.768], [10.131, 2.423, 19.386], [4.864, 2.41, 19.446], [6.078, 5.888, 18.013], [7.71, 0.662, 17.583], [0.839, 0.39, 19.864], [2.552, 0.622, 23.582], [6.581, 9.531, 18.037], [10.22, 7.236, 16.149], [3.6, 2.679, 17.841], [7.474, 2.374, 21.769], [3.696, 5.872, 23.157], [3.697, 9.371, 23.156], [6.361, 4.124, 22.057], [8.622, 5.832, 17.9], [7.415, 7.49, 17.993], [5.19, 9.46, 19.499], [2.224, 9.373, 21.768], [6.172, 7.594, 19.877], [0.954, 7.71, 19.899], [6.173, 4.014, 19.84], [8.728, 0.977, 19.278], [0.906, 2.663, 17.833], [8.915, 4.04, 19.515], [7.422, 4.672, 15.849], [3.629, 0.173, 19.185], [2.256, 4.133, 18.446], [1.11, 0.623, 22.057], [8.948, 2.373, 23.158], [10.242, 4.128, 23.526], [10.196, 2.38, 21.572], [8.876, 7.757, 19.427], [7.802, 7.623, 23.582], [1.112, 7.623, 22.054], [8.947, 9.373, 23.157], [2.551, 7.621, 23.58], [10.196, 9.382, 21.57], [10.195, 5.882, 21.571], [2.081, 9.342, 19.229], [5.307, 6.449, 14.592], [7.725, 0.61, 15.475], [4.651, 6.066, 19.449], [2.224, 5.871, 21.768], [7.376, 4.202, 18.144], [6.361, 7.623, 22.056], [0.007, 0.671, 15.322], [6.361, 0.622, 22.056], [8.7, 2.705, 17.17], [7.474, 5.872, 21.77], [10.243, 7.628, 23.527], [3.69, 7.985, 19.377], [3.697, 2.372, 23.158], [4.946, 2.379, 21.574], [4.992, 4.127, 23.529], [4.992, 0.624, 23.528], [4.945, 5.882, 21.572], [0.846, 5.654, 17.879], [9.006, 0.937, 14.231], [4.646, 0.632, 15.9], [7.359, 1.4, 12.725], [0.918, 4.142, 19.978], [1.412, 8.522, 14.58], [6.024, 4.542, 14.335], [4.407, 4.366, 15.724], [2.1, 6.045, 15.553], [3.862, 6.055, 15.983], [0.037, 4.508, 15.713], [3.658, 4.207, 19.874], [9.521, 9.62, 19.684], [7.119, 7.784, 16.046], [0.947, 2.388, 15.886], [9.216, 9.713, 17.451], [8.854, 3.725, 15.606], [3.324, 9.649, 15.914], [2.627, 0.046, 14.155], [4.614, 2.461, 16.186]]}, "structure_after_r2SCAN": {"cell_angstrom": [10.5, 10.5, 29.0], "elements": "O Si O Si O O O Si Si Si Si O O O O O O O Si O O O O O O O O Si Si O O O Si Si Si Si O O O O O Si O Si Si O O Si O O O Si Si Si O O Si O O O O O O O O O O Si Si O O Si O O O Hf Hf O O O O Hf Hf O O Hf O O O Hf Hf O Hf O O O O O O Hf Hf Hf O Hf Hf O O O O O O O O O Hf Hf Hf O O O O Hf Hf O O O Hf O O Hf O Hf Hf O Hf O O O O Hf O O O O O Ti O O O O Mg O O Ti O O Mg O Mg O Ti Mg O Ti", "tags": "00011100100010000111001100100010110000110000111000011111110011111011111012211122112222122111112111222211121111111112222122222211112121212212222211111111111111111111", "positions_angstrom": [[5.39, 8.342, 6.049], [2.246, 3.444, 6.133], [2.34, 6.485, 8.117], [3.633, 9.139, 10.927], [8.987, 5.627, 10.542], [5.77, 9.536, 13.972], [1.194, 2.421, 5.415], [0.856, 8.887, 6.631], [8.98, 4.22, 9.724], [4.861, 2.137, 6.747], [2.404, 6.354, 6.488], [0.125, 1.775, 7.74], [9.741, 8.008, 9.446], [1.341, 10.381, 6.194], [5.27, 7.155, 8.364], [6.27, 3.005, 6.759], [5.158, 4.375, 8.608], [3.572, 3.023, 10.484], [2.682, 1.717, 10.868], [6.154, 2.832, 17.56], [3.773, 2.955, 5.84], [7.704, 4.504, 8.643], [9.707, 7.731, 12.039], [3.436, 6.231, 17.571], [3.962, 6.274, 6.119], [1.108, 8.76, 8.229], [2.675, 8.308, 9.984], [6.443, 4.4, 7.612], [5.823, 9.786, 6.663], [7.312, 9.922, 6.074], [9.073, 10.048, 10.9], [1.628, 7.661, 5.893], [5.743, 8.256, 14.954], [7.12, 2.92, 11.613], [0.986, 2.712, 8.72], [5.941, 8.342, 9.22], [6.418, 5.698, 6.62], [5.719, 9.681, 8.291], [3.434, 0.27, 10.839], [0.907, 9.799, 12.11], [4.353, 1.982, 8.298], [0.433, 1.247, 6.237], [5.031, 0.62, 6.189], [8.786, 10.09, 6.626], [2.048, 9.464, 13.218], [3.267, 8.736, 12.473], [5.137, 8.658, 10.598], [1.553, 7.498, 9.13], [9.752, 8.802, 6.363], [9.444, 0.815, 5.775], [1.853, 4.984, 5.798], [2.981, 1.833, 13.573], [9.909, 6.911, 10.648], [0.567, 6.332, 16.005], [2.005, 2.084, 12.318], [4.475, 1.838, 13.006], [9.838, 9.354, 12.165], [6.086, 2.517, 10.386], [0.121, 3.906, 9.368], [8.699, 10.322, 8.242], [7.453, 8.327, 9.637], [6.667, 4.169, 12.466], [9.258, 3.063, 13.93], [0.925, 6.528, 10.279], [1.475, 1.671, 9.828], [2.088, 3.343, 7.732], [2.718, 2.712, 14.903], [8.744, 9.292, 9.498], [4.834, 3.009, 9.48], [8.531, 3.083, 10.776], [9.28, 9.897, 13.584], [5.295, 6.881, 6.763], [6.0, 2.935, 14.888], [7.796, 1.164, 23.343], [7.467, 9.914, 21.53], [9.995, 6.556, 19.188], [0.008, 9.587, 15.801], [1.637, 9.859, 17.023], [10.236, 1.168, 23.292], [4.939, 9.92, 21.334], [4.374, 8.383, 15.934], [5.93, 1.015, 14.052], [1.105, 4.664, 21.818], [2.545, 4.662, 23.345], [4.986, 8.168, 23.292], [8.941, 6.414, 22.918], [6.052, 1.276, 19.749], [7.795, 4.664, 23.347], [2.218, 2.914, 21.531], [10.126, 2.924, 19.144], [4.88, 2.944, 19.223], [6.07, 6.404, 17.788], [7.696, 1.13, 17.396], [0.843, 0.926, 19.636], [2.546, 1.163, 23.345], [6.529, 10.03, 17.786], [10.128, 7.616, 15.884], [3.595, 3.165, 17.657], [7.468, 2.915, 21.531], [3.69, 6.413, 22.92], [3.691, 9.912, 22.918], [6.355, 4.665, 21.82], [8.601, 6.348, 17.688], [7.416, 8.02, 17.786], [5.165, 9.984, 19.265], [2.218, 9.914, 21.53], [6.157, 8.128, 19.647], [0.94, 8.236, 19.66], [6.174, 4.545, 19.604], [8.744, 1.448, 19.058], [0.915, 3.153, 17.611], [8.914, 4.539, 19.266], [7.378, 5.063, 15.658], [3.608, 0.667, 18.911], [2.254, 4.633, 18.218], [1.104, 1.164, 21.819], [8.941, 2.914, 22.92], [10.236, 4.669, 23.289], [10.19, 2.921, 21.334], [8.861, 8.243, 19.246], [7.796, 8.164, 23.344], [1.105, 8.164, 21.817], [8.941, 9.914, 22.919], [2.545, 8.162, 23.343], [10.189, 9.923, 21.333], [10.189, 6.422, 21.333], [2.056, 9.857, 18.98], [5.314, 6.787, 14.372], [7.728, 0.994, 15.294], [4.638, 6.596, 19.201], [2.218, 6.412, 21.53], [7.372, 4.727, 17.903], [6.355, 8.164, 21.819], [-0.003, 1.087, 15.137], [6.354, 1.163, 21.818], [8.712, 3.141, 16.962], [7.468, 6.413, 21.532], [10.236, 8.169, 23.289], [3.677, 8.499, 19.121], [3.69, 2.913, 22.92], [4.94, 2.919, 21.336], [4.985, 4.668, 23.291], [4.986, 1.165, 23.291], [4.939, 6.422, 21.335], [0.809, 6.113, 17.625], [8.98, 1.271, 14.012], [4.643, 0.988, 15.772], [7.395, 1.582, 12.647], [0.918, 4.659, 19.742], [1.43, 8.809, 14.514], [5.974, 4.873, 14.134], [4.365, 4.737, 15.526], [2.043, 6.354, 15.312], [3.807, 6.438, 15.731], [-0.044, 4.892, 15.487], [3.65, 4.749, 19.649], [9.546, 10.098, 19.44], [7.092, 8.203, 15.829], [0.912, 2.782, 15.681], [9.151, 10.099, 17.254], [8.792, 4.086, 15.363], [3.289, 10.016, 15.816], [2.686, 0.275, 14.006], [4.6, 2.853, 16.016]]}, "run_times": ["melt and quench of 2 cells with the learned potential PET-MAD, 64 runs (164 atoms): 3,174 to 5,339 s each on 4 vCPUs (AMD EPYC, Intel Xeon).", "r²SCAN relaxation, 128 runs (164 atoms): 105 to 850 s each on 16 vCPUs (AMD EPYC, Intel Xeon).", "HSE06 single point, 4 runs (164 atoms): 424 to 1,184 s each on 16 vCPUs (AMD EPYC, Intel Xeon)."]}